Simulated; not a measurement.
{"formula": "Nb3Si2", "space_group": "P4/mbm", "property": "dilute substitutional solute", "of": {"solute": "Ca"}, "method": {"name": "r²SCAN supercell, relaxed in a fixed cell and corrected for its strain", "program": "dft", "known_error": "In pure non-magnetic metals, plain r²SCAN missed 22 measured heats of solution by 0.13 eV on average and up to 0.5, 32 changes of volume by 0.6 Å³ and up to 3.8, with transition metals' the worst, and 18 bindings with a vacancy by 0.07 eV and up to 0.2, and all three heats at saturation were 0.3 to 0.7 eV too high; no compound was checked."}, "notes": ["One atom of Ca took the place of one of Nb or Si in a supercell of 60 atoms that repeats every 9.5 Å, and the atoms were relaxed in the fixed cell. Each of three unlike sites was calculated.", "An element's sites are numbered in the order in which the structure lists them."], "structure": {"cell": {"a": 6.732, "c": 3.502}, "sites": [["Nb", "2a", 0, 0, 0], ["Nb", "4h", 0.1718, 0.6718, 0.5], ["Si", "4g", 0.3729, 0.8729, 0]], "relaxed_in": "r²SCAN", "starting_structure": "a calculated one from the Materials Project"}, "values": {"replaces": "Nb", "site": ["Nb", "2a", 0, 0, 0], "heat_of_solution_from_its_element_eV": 0.65, "chemical_potential_of_the_replaced_atom_for_that_heat_from_its_element_eV": -1.0, "heat_of_solution_at_saturation_eV": 1.57, "change_of_volume_Å3_per_solute_atom": 7.5}, "ground_state": {"method": "r²SCAN", "program": "dft", "energy_above_hull_meV_per_atom": 16, "magnetic_order": "none"}, "notes_on_the_results": {"notes": ["Its heat of solution on Nb1 is 0.65 eV, counted from fcc Ca (space group Fm-3m). That is for the growth of the host that favours the solute most, with a chemical potential, counted from the element at 0 K, of −1.00 eV for Nb, in equilibrium with solid NbSi₂ from the Materials Project and solid Nb₅Si₃ from the Materials Project. The heat would be 0.78 eV on Nb2 and 5.28 eV on Si, in the growth that favours each. At saturation the heat on Nb1 is 1.57 eV, with chemical potentials, counted from the elements at 0 K, of −0.91 eV for Ca and −1.00 eV for Nb, in equilibrium with solid NbSi₂ from the Materials Project, solid Nb₅Si₃ from the Materials Project and solid CaSi from the Materials Project. The higher the heat at saturation, the less dissolves.", "With the Ca on Nb1, relaxing moves the nearest atoms: 4 Si by 0.07 Å outwards; 8 Nb by 0.07 Å outwards. The Ca stays on the site, and as nearest neighbours has 4 Si at 2.72 Å and 8 Nb at 3.11 Å. By the cell's stress and the host's bulk modulus, each atom of Ca would swell the crystal by 7.5 Å³, or 47% of a mean atom's volume. For the fixed cell's strain, 0.02 eV has been taken off its energy there. This state has no moments, and no run started with one on the solute.", "On Nb2 the Ca would change the volume by +7.8 Å³, and has 6 Si at 2.64 to 2.74 Å and 4 Nb at 3.09 Å. On Si it would change the volume by +12.9 Å³, and has 1 Si at 2.65 Å and 8 Nb at 2.71 to 2.92 Å.", "No site between the atoms was calculated. Each cell was relaxed again after the Ca had been pushed 0.3 Å off its place, so that no symmetry could hold it. That gained no more than 0.02 eV. A lower form may still have been missed. Zero-point motion and the entropy of vibrations are left out."]}, "run_times": {"this_property": ["Choice of a supercell: 3 s on 16 vCPUs (AMD EPYC).", "r²SCAN single point (10 atoms, 900 k-points): 17 s on 4 vCPUs (AMD EPYC).", "r²SCAN single point, 2 runs (10 atoms, 900 k-points): 18 to 19 s each on 4 vCPUs (AMD EPYC).", "r²SCAN single point, 6 runs (60 atoms): from 23 s (3×3×3 k-mesh, spin-polarised) to 98 s (150 k-points) on 16 vCPUs (AMD EPYC), summing to 5.9 min.", "r²SCAN relaxation in a fixed cell, 9 runs (60 atoms, 3×3×3 k-mesh): from 20 s (4 steps) to 85 s (6 steps) on 16 vCPUs (AMD EPYC), summing to 6.3 min.", "Together these used 3.3 vCPU-hours.", "Its runs, timed or not, include those on the perfect crystal, but not any shared ones behind its elements' energies and its competing phases."]}}